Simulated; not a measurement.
{"formula": "Ba3LuRu2O9", "space_group": "P6_3/mmc", "property": "effective masses", "method": {"name": "r²SCAN without spin–orbit coupling or phonons, as the bare bands' conductivity masses, averaged over each edge's carriers at 300 K", "program": "The DFT code and BoltzTraP2 26.3.1", "known_error": "We have no test on magnets or on bands as narrow as its electrons' and holes', whose masses depend strongly on the functional, and whose real carriers often hop as small polarons."}, "notes": ["A carrier's mass is the harmonic mean over directions.", "The distance to the next band is the least at one k-point, among the states within 0.1 eV of the edge.", "r²SCAN puts lutetium's filled 4f level too high, so it may form the valence top here or mix into it, where a real crystal's doesn't.", "The moments are held in their order, which a real crystal may have lost at 300 K. Another order, even of nearly the same energy, can halve or double a heavy mass.", "Values are capped at 50 mₑ. A heavier mass is only rough, and the interpolation's noise can make it far too light.", "The remaining notes are on the crystal's structure and ground state.", "r²SCAN can choose the wrong magnetic order, or give one to a crystal that really has none."], "caution": "Some of these results are doubtful; see the notes after them.", "structure": {"cell": {"a": 5.881, "c": 14.334}, "sites": [["Ba", "2b", 0, 0, 0.25], ["Ba", "4f", "1/3", "2/3", 0.0959], ["Lu", "2a", 0, 0, 0], ["Ru", "4f", "1/3", "2/3", 0.6608], ["O", "6h", 0.5111, 0.0222, 0.25], ["O", "12k", 0.1742, 0.3484, 0.587]], "relaxed_in": "r²SCAN", "starting_structure": "a calculated one from the Materials Project"}, "values": {"electron_mass_mₑ": 9.9, "electron_masses_by_direction_mₑ": {"in the ab plane": 6.9, "along c": "over 50"}, "electron_density_of_states_mass_mₑ": 15, "effective_density_of_conduction_states_at_300_K_per_cm3": 1.5e+21, "conduction_bottom_at": "A", "distance_to_the_next_conduction_band_of_its_spin_eV": 0.0, "hole_mass_mₑ": 4.9, "hole_masses_by_direction_mₑ": {"in the ab plane": 3.3, "along c": "over 50"}, "hole_density_of_states_mass_mₑ": 6.2, "effective_density_of_valence_states_at_300_K_per_cm3": 3.8e+20, "valence_top_at": "K", "distance_to_the_next_valence_band_of_its_spin_eV": 0.11}, "ground_state": {"method": "r²SCAN", "program": "dft", "energy_above_hull_meV_per_atom": 0, "magnetic_order": "antiferromagnetic"}, "notes_on_the_results": {"notes": ["Electrons, whose edge lies at A: 6.87 mₑ in the ab plane and 91 along c, with a harmonic mean of 9.94. Their density-of-states mass, with all bands and valleys, is 15.0 mₑ. Two bands of one spin meet at the edge.", "Holes, whose edge lies at K: 3.30 mₑ in the ab plane and 91 along c, with a harmonic mean of 4.86. Their density-of-states mass, with all bands and valleys, is 6.15 mₑ. At the edge's own wavevector, the next band of its spin lies 0.23 eV lower. Among the states within 0.1 eV of the edge, that vertical distance falls to about 0.11 eV.", "The gap of these bands, 0.65 eV, is well under HSE06's, 1.56, so their edges may be other states than the real ones, or have other shapes.", "The remaining notes are on the crystal's structure and ground state.", "Without a U, the gap in r²SCAN of a compound with moments on an open d shell can be several times too narrow.", "The ground state leaves out spin–orbit coupling, which is strong on Ru, and can change or remove the moments, and with them the order and any gap."]}, "run_times": {"this_property": ["r²SCAN single point with band energies, 4 runs (30 atoms, 147 k-points, spin-polarised): from 52 s (bands at 16 k-points) to 5.5 min (bands at 320 k-points) on 16 vCPUs (AMD EPYC), summing to 14 min.", "BoltzTraP2, band interpolation and Boltzmann transport (30 atoms, 12 bands, 93 irreducible k-points): 6 s on 4 vCPUs (AMD EPYC).", "Together these used 3.8 vCPU-hours."]}}